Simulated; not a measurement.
{"material": "monolayer PtSe₂ on Cr(110)", "family": "contacts to monolayer semiconductors", "design": {"channel": "PtSe2", "contact": "Cr", "face": null}, "system": "monolayer PtSe₂ on Cr(110)", "channel": "PtSe₂", "contact": "Cr", "contact_structure": "bcc", "contact_face": "(110)", "method": "One unstrained sheet on a slab of the contact, relaxed in r²SCAN+rVV10 by our DFT code, with 0.1 eV of Gaussian smearing, from a structure that the learned potential PET-MAD had chosen and relaxed. The free sheet's HSE06 band edges, with spin–orbit shifts from r²SCAN in VASP, are placed by the electrostatic potential at the sheet's innermost atoms. The values are the cells' weighted mean.", "check_against_measurements": {"summary": "Against published spectra of 18 monolayers on clean conductors (such as those of Bruix et al.), hole barriers were 0.20 eV off (root mean square, and 0.64 at worst), and the change from one channel to another 0.13 eV off, while three monolayer transistors' electron barriers (Xing et al. and Liu et al.) were 0.16 to 0.63 eV under the calculated ones. The change from one contact to another is much less sure: in those spectra it was 0.23 eV off, no better than predicting no change (0.20), and in devices, mostly of thicker flakes that were calculated as one sheet, it was 0.34 eV off against 0.42, a gain that rests on one laboratory's series, with only 5 of 14 large calculated changes measured at half their size or more. One more measured contact gave no result, as its relaxation didn't settle. A later comparison, with one spectrum each of MoSSe, WSSe, PtTe₂, phosphorene, arsenene and PbI₂ (such as that of Sakano et al.), was worse: their hole barriers were 0.38 eV off (0.73 for phosphorene), and a change of channel 0.41 eV, against 0.73 for predicting none. Beyond those, only the dichalcogenides of Mo and W, PtSe₂, InSe and GaSe were compared. The other properties, the metallic compounds and most of the other contacts weren't.", "properties": {"electron barrier": {"bar": "missed, with an error of 0.23 eV in a change of contact in spectra, against 0.20 for predicting no change, though it met the bar in devices and, over all the spectra, for a change of channel", "least_change_taken_as_resolved": "0.45 eV"}, "hole barrier": {"bar": "missed, with an error of 0.23 eV in a change of contact in spectra, against 0.20 for predicting no change, though it met the bar in devices and, over all the spectra, for a change of channel", "least_change_taken_as_resolved": "0.45 eV"}}, "failed": {"a barrier's change between two contacts, against spectra": "an error in a change of 0.23 eV, against a bar of 0.40 and 0.20 for predicting no change, though it beat that against devices"}}, "limits": "This is an ideal, clean and static contact to an undoped sheet, unlike a metal that is evaporated straight onto one. The free sheet's edges are moved rigidly, which leaves out the contact's screening of the gap and the mixing of their states. Barriers read from transistors can be far lower. Only pure Fe, Co and Ni have spin, and no charge density wave is looked for, though a contact's free top layer can relax into one. The sheet can shift one thin slab's work function by up to about 0.3 eV.", "caution": "Some of these results are doubtful; see the notes after them.", "definitions": "The electron barrier is the sheet's conduction edge less the Fermi level, and the hole barrier the Fermi level less its valence edge. The spacing is between the two facing planes of atoms. The work of separation parts the two without letting either relax.", "free_sheet": {"structure": "1T", "lattice_A": [3.684, 3.684], "ionisation_energy_eV": 5.874, "electron_affinity_eV": 4.133}, "values": {"electron_barrier_eV": 1.268, "hole_barrier_eV": 0.473, "work_function_of_slab_underside_eV": 5.035, "vacuum_level_change_on_adding_sheet_eV": 0.048, "rigid_work_of_separation_J_per_m2": 2.241, "spacing_between_outer_planes_A": 2.168}, "cells": [{"contact_thickness": "5 planes", "contact_strains": [0.007, -0.0134], "area_A2": 117.56, "weight": 0.5, "values": {"electron_barrier_eV": 1.272, "hole_barrier_eV": 0.469, "work_function_of_slab_underside_eV": 5.021, "vacuum_level_change_on_adding_sheet_eV": 0.064, "rigid_work_of_separation_J_per_m2": 2.252, "spacing_between_outer_planes_A": 2.166}, "largest_force_eV_per_A": 0.034, "structure_from_learned_potential": {"cell_A": [[-7.369, 0.0, 0.0], [-1.842, -15.954, 0.0], [0.0, 0.0, 26.896]], "symbols": ["Pt", "Se", "Se", "Pt", "Se", "Se", "Pt", "Se", "Se", "Pt", "Se", "Se", "Pt", "Se", "Se", "Pt", "Se", "Se", "Pt", "Se", "Se", "Pt", "Se", "Se", "Pt", "Se", "Se", "Pt", "Se", "Se", "Cr", "Cr", "Cr", "Cr", "Cr", "Cr", "Cr", "Cr", "Cr", "Cr", "Cr", "Cr", "Cr", "Cr", "Cr", "Cr", "Cr", "Cr", "Cr", "Cr", "Cr", "Cr", "Cr", "Cr", "Cr", "Cr", "Cr", "Cr", "Cr", "Cr", "Cr", "Cr", "Cr", "Cr", "Cr", "Cr", "Cr", "Cr", "Cr", "Cr", "Cr", "Cr", "Cr", "Cr", "Cr", "Cr", "Cr", "Cr", "Cr", "Cr", "Cr", "Cr", "Cr", "Cr", "Cr", "Cr", "Cr", "Cr", "Cr", "Cr", "Cr", "Cr", "Cr", "Cr", "Cr", "Cr", "Cr", "Cr", "Cr", "Cr", "Cr", "Cr", "Cr", "Cr", "Cr", "Cr", "Cr", "Cr", "Cr", "Cr", "Cr", "Cr", "Cr", "Cr", "Cr", "Cr", "Cr", "Cr", "Cr", "Cr", "Cr", "Cr", "Cr", "Cr", "Cr", "Cr", "Cr", "Cr", "Cr", "Cr", "Cr", "Cr", "Cr", "Cr", "Cr"], "positions_A": [[-12.971, -19.397, 18.47], [-12.984, -17.25, 19.812], [-11.114, -18.387, 17.11], [-9.252, -19.376, 18.519], [-9.19, -17.291, 19.83], [-7.353, -18.266, 16.96], [-11.143, -16.22, 18.527], [-11.209, -14.101, 19.808], [-9.365, -15.154, 17.144], [-12.995, -12.956, 18.477], [-12.973, -10.826, 19.895], [-11.116, -11.923, 17.154], [-7.432, -16.153, 18.491], [-7.433, -13.994, 19.848], [-5.819, -14.963, 16.873], [-9.294, -12.98, 18.518], [-9.312, -10.886, 19.851], [-7.415, -11.813, 17.14], [-11.159, -9.8, 18.527], [-11.111, -7.691, 19.888], [-9.335, -8.793, 17.119], [-7.438, -9.753, 18.556], [-7.34, -7.649, 19.896], [-5.64, -8.707, 16.919], [-9.229, -6.635, 18.572], [-9.346, -4.509, 19.868], [-7.381, -5.545, 17.184], [-5.543, -6.617, 18.515], [-5.574, -4.429, 19.871], [-3.67, -5.596, 17.148], [-2.571, -13.688, 14.972], [-4.514, -15.235, 14.901], [-1.516, -9.864, 14.922], [-3.408, -11.404, 14.895], [-5.318, -12.936, 15.011], [-7.245, -14.441, 14.905], [-2.26, -7.597, 14.94], [-4.212, -9.129, 14.938], [-6.157, -10.623, 14.96], [-8.052, -12.149, 14.906], [-1.183, -3.786, 14.954], [-3.086, -5.332, 14.896], [-4.995, -6.846, 15.006], [-6.946, -8.344, 14.882], [0.003, 0.002, 14.896], [-1.921, -1.509, 14.904], [-3.895, -3.033, 15.002], [-5.831, -4.541, 14.931], [-7.733, -6.058, 14.916], [-4.651, -0.768, 14.96], [-6.615, -2.266, 14.863], [-8.641, -14.055, 12.965], [-3.202, -15.574, 12.965], [-7.5, -10.256, 12.965], [-2.062, -11.776, 12.965], [-3.992, -13.295, 12.965], [-5.921, -14.814, 12.965], [-0.921, -7.977, 12.965], [-2.851, -9.496, 12.965], [-4.781, -11.016, 12.965], [-6.711, -12.535, 12.965], [-7.15, -4.178, 12.965], [-1.711, -5.698, 12.965], [-3.641, -7.217, 12.965], [-5.57, -8.737, 12.965], [-6.009, -0.38, 12.965], [-0.57, -1.899, 12.965], [-2.5, -3.419, 12.965], [-4.43, -4.938, 12.965], [-6.36, -6.458, 12.965], [-3.29, -1.14, 12.965], [-5.22, -2.659, 12.965], [-7.281, -14.435, 10.935], [0.0, 0.0, 10.935], [-6.141, -10.636, 10.935], [-8.071, -12.156, 10.935], [-2.632, -13.675, 10.935], [-4.562, -15.194, 10.935], [-6.93, -8.357, 10.935], [-1.491, -9.876, 10.935], [-3.421, -11.396, 10.935], [-5.351, -12.915, 10.935], [-5.79, -4.558, 10.935], [-7.72, -6.078, 10.935], [-2.281, -7.597, 10.935], [-4.211, -9.117, 10.935], [-4.649, -0.76, 10.935], [-6.579, -2.279, 10.935], [-1.14, -3.799, 10.935], [-3.07, -5.318, 10.935], [-5.0, -6.838, 10.935], [-1.93, -1.519, 10.935], [-3.86, -3.039, 10.935], [-5.921, -14.814, 8.923], [-6.009, -0.38, 8.923], [-4.781, -11.016, 8.923], [-6.711, -12.535, 8.923], [-8.641, -14.055, 8.923], [-3.202, -15.574, 8.923], [-5.57, -8.737, 8.923], [-7.5, -10.256, 8.923], [-2.062, -11.776, 8.923], [-3.992, -13.295, 8.923], [-4.43, -4.938, 8.923], [-6.36, -6.458, 8.923], [-8.29, -7.977, 8.923], [-2.851, -9.496, 8.923], [-3.29, -1.14, 8.923], [-5.22, -2.659, 8.923], [-7.15, -4.178, 8.923], [-1.711, -5.698, 8.923], [-3.641, -7.217, 8.923], [-0.57, -1.899, 8.923], [-2.5, -3.419, 8.923], [-4.562, -15.194, 7.0], [-4.649, -0.76, 7.0], [-3.421, -11.396, 7.0], [-5.351, -12.915, 7.0], [-7.281, -14.435, 7.0], [0.0, 0.0, 7.0], [-4.211, -9.117, 7.0], [-6.141, -10.636, 7.0], [-8.071, -12.156, 7.0], [-2.632, -13.675, 7.0], [-3.07, -5.318, 7.0], [-5.0, -6.838, 7.0], [-6.93, -8.357, 7.0], [-1.491, -9.876, 7.0], [-1.93, -1.519, 7.0], [-3.86, -3.039, 7.0], [-5.79, -4.558, 7.0], [-7.72, -6.078, 7.0], [-2.281, -7.597, 7.0], [-6.579, -2.279, 7.0], [-1.14, -3.799, 7.0]]}, "structure_after_dft": {"cell_A": [[-7.369, 0.0, 0.0], [-1.842, -15.954, 0.0], [0.0, 0.0, 26.896]], "symbols": ["Pt", "Se", "Se", "Pt", "Se", "Se", "Pt", "Se", "Se", "Pt", "Se", "Se", "Pt", "Se", "Se", "Pt", "Se", "Se", "Pt", "Se", "Se", "Pt", "Se", "Se", "Pt", "Se", "Se", "Pt", "Se", "Se", "Cr", "Cr", "Cr", "Cr", "Cr", "Cr", "Cr", "Cr", "Cr", "Cr", "Cr", "Cr", "Cr", "Cr", "Cr", "Cr", "Cr", "Cr", "Cr", "Cr", "Cr", "Cr", "Cr", "Cr", "Cr", "Cr", "Cr", "Cr", "Cr", "Cr", "Cr", "Cr", "Cr", "Cr", "Cr", "Cr", "Cr", "Cr", "Cr", "Cr", "Cr", "Cr", "Cr", "Cr", "Cr", "Cr", "Cr", "Cr", "Cr", "Cr", "Cr", "Cr", "Cr", "Cr", "Cr", "Cr", "Cr", "Cr", "Cr", "Cr", "Cr", "Cr", "Cr", "Cr", "Cr", "Cr", "Cr", "Cr", "Cr", "Cr", "Cr", "Cr", "Cr", "Cr", "Cr", "Cr", "Cr", "Cr", "Cr", "Cr", "Cr", "Cr", "Cr", "Cr", "Cr", "Cr", "Cr", "Cr", "Cr", "Cr", "Cr", "Cr", "Cr", "Cr", "Cr", "Cr", "Cr", "Cr", "Cr", "Cr", "Cr", "Cr", "Cr", "Cr", "Cr"], "positions_A": [[-13.045, -19.433, 18.436], [-13.012, -17.306, 19.804], [-11.173, -18.434, 17.1], [-9.318, -19.418, 18.508], [-9.284, -17.313, 19.778], [-7.393, -18.248, 16.966], [-11.194, -16.254, 18.486], [-11.263, -14.158, 19.803], [-9.368, -15.204, 17.155], [-13.044, -12.999, 18.486], [-13.027, -10.857, 19.868], [-11.173, -11.998, 17.13], [-7.462, -16.185, 18.515], [-7.466, -14.029, 19.851], [-5.802, -15.01, 16.879], [-9.347, -13.039, 18.511], [-9.432, -10.944, 19.823], [-7.5, -11.885, 17.18], [-11.233, -9.848, 18.47], [-11.181, -7.755, 19.846], [-9.376, -8.852, 17.111], [-7.491, -9.797, 18.564], [-7.395, -7.684, 19.864], [-5.686, -8.721, 16.908], [-9.302, -6.681, 18.534], [-9.46, -4.59, 19.843], [-7.466, -5.599, 17.21], [-5.61, -6.646, 18.508], [-5.634, -4.445, 19.843], [-3.743, -5.632, 17.114], [-2.583, -13.694, 14.942], [-4.544, -15.217, 14.856], [-1.521, -9.877, 14.905], [-3.416, -11.399, 14.882], [-5.33, -12.916, 14.998], [-7.248, -14.43, 14.877], [-2.252, -7.609, 14.932], [-4.215, -9.114, 14.915], [-6.153, -10.626, 14.904], [-8.041, -12.151, 14.9], [-1.166, -3.802, 14.93], [-3.093, -5.324, 14.868], [-4.999, -6.836, 14.992], [-6.926, -8.347, 14.854], [-0.01, 0.005, 14.891], [-1.915, -1.509, 14.904], [-3.879, -3.021, 14.982], [-5.808, -4.548, 14.866], [-7.723, -6.064, 14.907], [-4.656, -0.762, 14.936], [-6.588, -2.282, 14.853], [-8.641, -14.055, 12.959], [-3.202, -15.574, 12.959], [-7.5, -10.256, 12.959], [-2.062, -11.776, 12.959], [-3.992, -13.295, 12.959], [-5.921, -14.814, 12.959], [-0.921, -7.977, 12.959], [-2.851, -9.496, 12.959], [-4.781, -11.016, 12.959], [-6.711, -12.535, 12.959], [-7.15, -4.178, 12.959], [-1.711, -5.698, 12.959], [-3.641, -7.217, 12.959], [-5.57, -8.737, 12.959], [-6.009, -0.38, 12.959], [-0.57, -1.899, 12.959], [-2.5, -3.419, 12.959], [-4.43, -4.938, 12.959], [-6.36, -6.458, 12.959], [-3.29, -1.14, 12.959], [-5.22, -2.659, 12.959], [-7.281, -14.435, 10.95], [0.0, 0.0, 10.95], [-6.141, -10.636, 10.95], [-8.071, -12.156, 10.95], [-2.632, -13.675, 10.95], [-4.562, -15.194, 10.95], [-6.93, -8.357, 10.95], [-1.491, -9.876, 10.95], [-3.421, -11.396, 10.95], [-5.351, -12.915, 10.95], [-5.79, -4.558, 10.95], [-7.72, -6.078, 10.95], [-2.281, -7.597, 10.95], [-4.211, -9.117, 10.95], [-4.649, -0.76, 10.95], [-6.579, -2.279, 10.95], [-1.14, -3.799, 10.95], [-3.07, -5.318, 10.95], [-5.0, -6.838, 10.95], [-1.93, -1.519, 10.95], [-3.86, -3.039, 10.95], [-5.921, -14.814, 8.936], [-6.009, -0.38, 8.936], [-4.781, -11.016, 8.936], [-6.711, -12.535, 8.936], [-8.641, -14.055, 8.936], [-3.202, -15.574, 8.936], [-5.57, -8.737, 8.936], [-7.5, -10.256, 8.936], [-2.062, -11.776, 8.936], [-3.992, -13.295, 8.936], [-4.43, -4.938, 8.936], [-6.36, -6.458, 8.936], [-8.29, -7.977, 8.936], [-2.851, -9.496, 8.936], [-3.29, -1.14, 8.936], [-5.22, -2.659, 8.936], [-7.15, -4.178, 8.936], [-1.711, -5.698, 8.936], [-3.641, -7.217, 8.936], [-0.57, -1.899, 8.936], [-2.5, -3.419, 8.936], [-4.562, -15.194, 7.014], [-4.649, -0.76, 7.014], [-3.421, -11.396, 7.014], [-5.351, -12.915, 7.014], [-7.281, -14.435, 7.014], [0.0, 0.0, 7.014], [-4.211, -9.117, 7.014], [-6.141, -10.636, 7.014], [-8.071, -12.156, 7.014], [-2.632, -13.675, 7.014], [-3.07, -5.318, 7.014], [-5.0, -6.838, 7.014], [-6.93, -8.357, 7.014], [-1.491, -9.876, 7.014], [-1.93, -1.519, 7.014], [-3.86, -3.039, 7.014], [-5.79, -4.558, 7.014], [-7.72, -6.078, 7.014], [-2.281, -7.597, 7.014], [-6.579, -2.279, 7.014], [-1.14, -3.799, 7.014]]}}, {"contact_thickness": "6 planes", "contact_strains": [0.007, -0.0134], "area_A2": 117.56, "weight": 0.5, "values": {"electron_barrier_eV": 1.264, "hole_barrier_eV": 0.477, "work_function_of_slab_underside_eV": 5.048, "vacuum_level_change_on_adding_sheet_eV": 0.032, "rigid_work_of_separation_J_per_m2": 2.229, "spacing_between_outer_planes_A": 2.169}, "largest_force_eV_per_A": 0.034, "structure_from_learned_potential": {"cell_A": [[-7.369, 0.0, 0.0], [-1.842, -15.954, 0.0], [0.0, 0.0, 28.907]], "symbols": ["Pt", "Se", "Se", "Pt", "Se", "Se", "Pt", "Se", "Se", "Pt", "Se", "Se", "Pt", "Se", "Se", "Pt", "Se", "Se", "Pt", "Se", "Se", "Pt", "Se", "Se", "Pt", "Se", "Se", "Pt", "Se", "Se", "Cr", "Cr", "Cr", "Cr", "Cr", "Cr", "Cr", "Cr", "Cr", "Cr", "Cr", "Cr", "Cr", "Cr", "Cr", "Cr", "Cr", "Cr", "Cr", "Cr", "Cr", "Cr", "Cr", "Cr", "Cr", "Cr", "Cr", "Cr", "Cr", "Cr", "Cr", "Cr", "Cr", "Cr", "Cr", "Cr", "Cr", "Cr", "Cr", "Cr", "Cr", "Cr", "Cr", "Cr", "Cr", "Cr", "Cr", "Cr", "Cr", "Cr", "Cr", "Cr", "Cr", "Cr", "Cr", "Cr", "Cr", "Cr", "Cr", "Cr", "Cr", "Cr", "Cr", "Cr", "Cr", "Cr", "Cr", "Cr", "Cr", "Cr", "Cr", "Cr", "Cr", "Cr", "Cr", "Cr", "Cr", "Cr", "Cr", "Cr", "Cr", "Cr", "Cr", "Cr", "Cr", "Cr", "Cr", "Cr", "Cr", "Cr", "Cr", "Cr", "Cr", "Cr", "Cr", "Cr", "Cr", "Cr", "Cr", "Cr", "Cr", "Cr", "Cr", "Cr", "Cr", "Cr", "Cr", "Cr", "Cr", "Cr", "Cr", "Cr", "Cr", "Cr", "Cr", "Cr", "Cr", "Cr", "Cr", "Cr", "Cr", "Cr", "Cr", "Cr", "Cr", "Cr"], "positions_A": [[-13.009, -24.098, 20.585], [-13.12, -21.971, 21.88], [-11.163, -23.01, 19.194], [-9.323, -24.078, 20.524], [-9.35, -21.893, 21.882], [-7.45, -23.054, 19.16], [-11.187, -20.885, 20.53], [-11.128, -18.8, 21.842], [-9.287, -19.774, 18.978], [-13.08, -17.726, 20.546], [-13.14, -15.605, 21.827], [-11.301, -16.663, 19.158], [-7.535, -20.903, 20.483], [-7.553, -18.757, 21.83], [-5.68, -19.89, 19.127], [-9.368, -17.662, 20.505], [-9.364, -15.506, 21.864], [-7.748, -16.477, 18.89], [-11.226, -14.49, 20.534], [-11.248, -12.394, 21.864], [-9.348, -13.325, 19.153], [-7.558, -14.466, 20.493], [-7.541, -12.336, 21.907], [-5.68, -13.433, 19.17], [-9.374, -11.263, 20.568], [-9.277, -9.159, 21.906], [-7.575, -10.214, 18.934], [-5.727, -11.308, 20.539], [-5.681, -9.199, 21.9], [-3.904, -10.303, 19.132], [-2.615, -13.668, 16.92], [-4.501, -15.206, 16.986], [-1.51, -9.863, 16.894], [-3.448, -11.383, 16.936], [-5.34, -12.923, 16.91], [-7.249, -14.455, 17.024], [-2.295, -7.578, 16.928], [-4.192, -9.115, 16.952], [-6.145, -10.648, 16.954], [-8.09, -12.142, 16.974], [-1.174, -3.786, 16.878], [-3.11, -5.306, 16.969], [-5.017, -6.851, 16.909], [-6.927, -8.364, 17.018], [0.035, -0.007, 16.92], [-1.927, -1.517, 16.91], [-3.85, -3.028, 16.918], [-5.824, -4.552, 17.019], [-7.76, -6.061, 16.944], [-4.603, -0.8, 16.916], [-6.58, -2.286, 16.974], [-8.641, -14.055, 14.98], [-3.202, -15.574, 14.98], [-7.5, -10.256, 14.98], [-2.062, -11.776, 14.98], [-3.992, -13.295, 14.98], [-5.921, -14.814, 14.98], [-0.921, -7.977, 14.98], [-2.851, -9.496, 14.98], [-4.781, -11.016, 14.98], [-6.711, -12.535, 14.98], [-7.15, -4.178, 14.98], [-1.711, -5.698, 14.98], [-3.641, -7.217, 14.98], [-5.57, -8.737, 14.98], [-6.009, -0.38, 14.98], [-0.57, -1.899, 14.98], [-2.5, -3.419, 14.98], [-4.43, -4.938, 14.98], [-6.36, -6.458, 14.98], [-3.29, -1.14, 14.98], [-5.22, -2.659, 14.98], [-7.281, -14.435, 12.953], [0.0, 0.0, 12.953], [-6.141, -10.636, 12.953], [-8.071, -12.156, 12.953], [-2.632, -13.675, 12.953], [-4.562, -15.194, 12.953], [-6.93, -8.357, 12.953], [-1.491, -9.876, 12.953], [-3.421, -11.396, 12.953], [-5.351, -12.915, 12.953], [-5.79, -4.558, 12.953], [-7.72, -6.078, 12.953], [-2.281, -7.597, 12.953], [-4.211, -9.117, 12.953], [-4.649, -0.76, 12.953], [-6.579, -2.279, 12.953], [-1.14, -3.799, 12.953], [-3.07, -5.318, 12.953], [-5.0, -6.838, 12.953], [-1.93, -1.519, 12.953], [-3.86, -3.039, 12.953], [-5.921, -14.814, 10.936], [-6.009, -0.38, 10.936], [-4.781, -11.016, 10.936], [-6.711, -12.535, 10.936], [-8.641, -14.055, 10.936], [-3.202, -15.574, 10.936], [-5.57, -8.737, 10.936], [-7.5, -10.256, 10.936], [-2.062, -11.776, 10.936], [-3.992, -13.295, 10.936], [-4.43, -4.938, 10.936], [-6.36, -6.458, 10.936], [-8.29, -7.977, 10.936], [-2.851, -9.496, 10.936], [-3.29, -1.14, 10.936], [-5.22, -2.659, 10.936], [-7.15, -4.178, 10.936], [-1.711, -5.698, 10.936], [-3.641, -7.217, 10.936], [-0.57, -1.899, 10.936], [-2.5, -3.419, 10.936], [-4.562, -15.194, 8.922], [-4.649, -0.76, 8.922], [-3.421, -11.396, 8.922], [-5.351, -12.915, 8.922], [-7.281, -14.435, 8.922], [0.0, 0.0, 8.922], [-4.211, -9.117, 8.922], [-6.141, -10.636, 8.922], [-8.071, -12.156, 8.922], [-2.632, -13.675, 8.922], [-3.07, -5.318, 8.922], [-5.0, -6.838, 8.922], [-6.93, -8.357, 8.922], [-1.491, -9.876, 8.922], [-1.93, -1.519, 8.922], [-3.86, -3.039, 8.922], [-5.79, -4.558, 8.922], [-7.72, -6.078, 8.922], [-2.281, -7.597, 8.922], [-6.579, -2.279, 8.922], [-1.14, -3.799, 8.922], [-3.202, -15.574, 7.0], [-3.29, -1.14, 7.0], [-2.062, -11.776, 7.0], [-3.992, -13.295, 7.0], [-5.921, -14.814, 7.0], [-6.009, -0.38, 7.0], [-2.851, -9.496, 7.0], [-4.781, -11.016, 7.0], [-6.711, -12.535, 7.0], [-8.641, -14.055, 7.0], [-1.711, -5.698, 7.0], [-3.641, -7.217, 7.0], [-5.57, -8.737, 7.0], [-7.5, -10.256, 7.0], [-0.57, -1.899, 7.0], [-2.5, -3.419, 7.0], [-4.43, -4.938, 7.0], [-6.36, -6.458, 7.0], [-8.29, -7.977, 7.0], [-5.22, -2.659, 7.0], [-7.15, -4.178, 7.0]]}, "structure_after_dft": {"cell_A": [[-7.369, 0.0, 0.0], [-1.842, -15.954, 0.0], [0.0, 0.0, 28.907]], "symbols": ["Pt", "Se", "Se", "Pt", "Se", "Se", "Pt", "Se", "Se", "Pt", "Se", "Se", "Pt", "Se", "Se", "Pt", "Se", "Se", "Pt", "Se", "Se", "Pt", "Se", "Se", "Pt", "Se", "Se", "Pt", "Se", "Se", "Cr", "Cr", "Cr", "Cr", "Cr", "Cr", "Cr", "Cr", "Cr", "Cr", "Cr", "Cr", "Cr", "Cr", "Cr", "Cr", "Cr", "Cr", "Cr", "Cr", "Cr", "Cr", "Cr", "Cr", "Cr", "Cr", "Cr", "Cr", "Cr", "Cr", "Cr", "Cr", "Cr", "Cr", "Cr", "Cr", "Cr", "Cr", "Cr", "Cr", "Cr", "Cr", "Cr", "Cr", "Cr", "Cr", "Cr", "Cr", "Cr", "Cr", "Cr", "Cr", "Cr", "Cr", "Cr", "Cr", "Cr", "Cr", "Cr", "Cr", "Cr", "Cr", "Cr", "Cr", "Cr", "Cr", "Cr", "Cr", "Cr", "Cr", "Cr", "Cr", "Cr", "Cr", "Cr", "Cr", "Cr", "Cr", "Cr", "Cr", "Cr", "Cr", "Cr", "Cr", "Cr", "Cr", "Cr", "Cr", "Cr", "Cr", "Cr", "Cr", "Cr", "Cr", "Cr", "Cr", "Cr", "Cr", "Cr", "Cr", "Cr", "Cr", "Cr", "Cr", "Cr", "Cr", "Cr", "Cr", "Cr", "Cr", "Cr", "Cr", "Cr", "Cr", "Cr", "Cr", "Cr", "Cr", "Cr", "Cr", "Cr", "Cr", "Cr", "Cr", "Cr", "Cr"], "positions_A": [[-13.07, -24.145, 20.552], [-13.218, -22.05, 21.854], [-11.235, -23.066, 19.222], [-9.378, -24.114, 20.52], [-9.406, -21.911, 21.858], [-7.513, -23.095, 19.132], [-11.244, -20.929, 20.519], [-11.201, -18.832, 21.803], [-9.329, -19.768, 18.99], [-13.122, -17.765, 20.511], [-13.189, -15.666, 21.82], [-11.301, -16.716, 19.173], [-7.602, -20.944, 20.453], [-7.572, -18.818, 21.822], [-5.732, -19.939, 19.12], [-9.39, -17.7, 20.53], [-9.392, -15.544, 21.865], [-7.735, -16.525, 18.892], [-11.272, -14.55, 20.527], [-11.348, -12.457, 21.84], [-9.424, -13.398, 19.194], [-7.601, -14.513, 20.499], [-7.584, -12.371, 21.884], [-5.73, -13.505, 19.151], [-9.416, -11.31, 20.579], [-9.32, -9.197, 21.878], [-7.609, -10.241, 18.923], [-5.788, -11.36, 20.492], [-5.739, -9.264, 21.862], [-3.933, -10.365, 19.129], [-2.602, -13.67, 16.915], [-4.513, -15.215, 16.956], [-1.488, -9.865, 16.868], [-3.453, -11.395, 16.918], [-5.347, -12.922, 16.896], [-7.26, -14.434, 17.012], [-2.284, -7.582, 16.922], [-4.184, -9.129, 16.945], [-6.146, -10.634, 16.923], [-8.083, -12.144, 16.921], [-1.145, -3.799, 16.869], [-3.094, -5.321, 16.942], [-5.021, -6.846, 16.882], [-6.931, -8.356, 17.01], [0.032, 0.008, 16.89], [-1.941, -1.513, 16.908], [-3.846, -3.03, 16.916], [-5.808, -4.541, 16.995], [-7.737, -6.066, 16.878], [-4.63, -0.784, 16.871], [-6.588, -2.281, 16.952], [-8.641, -14.055, 14.967], [-3.202, -15.574, 14.967], [-7.5, -10.256, 14.967], [-2.062, -11.776, 14.967], [-3.992, -13.295, 14.967], [-5.921, -14.814, 14.967], [-0.921, -7.977, 14.967], [-2.851, -9.496, 14.967], [-4.781, -11.016, 14.967], [-6.711, -12.535, 14.967], [-7.15, -4.178, 14.967], [-1.711, -5.698, 14.967], [-3.641, -7.217, 14.967], [-5.57, -8.737, 14.967], [-6.009, -0.38, 14.967], [-0.57, -1.899, 14.967], [-2.5, -3.419, 14.967], [-4.43, -4.938, 14.967], [-6.36, -6.458, 14.967], [-3.29, -1.14, 14.967], [-5.22, -2.659, 14.967], [-7.281, -14.435, 12.958], [0.0, 0.0, 12.958], [-6.141, -10.636, 12.958], [-8.071, -12.156, 12.958], [-2.632, -13.675, 12.958], [-4.562, -15.194, 12.958], [-6.93, -8.357, 12.958], [-1.491, -9.876, 12.958], [-3.421, -11.396, 12.958], [-5.351, -12.915, 12.958], [-5.79, -4.558, 12.958], [-7.72, -6.078, 12.958], [-2.281, -7.597, 12.958], [-4.211, -9.117, 12.958], [-4.649, -0.76, 12.958], [-6.579, -2.279, 12.958], [-1.14, -3.799, 12.958], [-3.07, -5.318, 12.958], [-5.0, -6.838, 12.958], [-1.93, -1.519, 12.958], [-3.86, -3.039, 12.958], [-5.921, -14.814, 10.952], [-6.009, -0.38, 10.952], [-4.781, -11.016, 10.952], [-6.711, -12.535, 10.952], [-8.641, -14.055, 10.952], [-3.202, -15.574, 10.952], [-5.57, -8.737, 10.952], [-7.5, -10.256, 10.952], [-2.062, -11.776, 10.952], [-3.992, -13.295, 10.952], [-4.43, -4.938, 10.952], [-6.36, -6.458, 10.952], [-8.29, -7.977, 10.952], [-2.851, -9.496, 10.952], [-3.29, -1.14, 10.952], [-5.22, -2.659, 10.952], [-7.15, -4.178, 10.952], [-1.711, -5.698, 10.952], [-3.641, -7.217, 10.952], [-0.57, -1.899, 10.952], [-2.5, -3.419, 10.952], [-4.562, -15.194, 8.937], [-4.649, -0.76, 8.937], [-3.421, -11.396, 8.937], [-5.351, -12.915, 8.937], [-7.281, -14.435, 8.937], [0.0, 0.0, 8.937], [-4.211, -9.117, 8.937], [-6.141, -10.636, 8.937], [-8.071, -12.156, 8.937], [-2.632, -13.675, 8.937], [-3.07, -5.318, 8.937], [-5.0, -6.838, 8.937], [-6.93, -8.357, 8.937], [-1.491, -9.876, 8.937], [-1.93, -1.519, 8.937], [-3.86, -3.039, 8.937], [-5.79, -4.558, 8.937], [-7.72, -6.078, 8.937], [-2.281, -7.597, 8.937], [-6.579, -2.279, 8.937], [-1.14, -3.799, 8.937], [-3.202, -15.574, 7.011], [-3.29, -1.14, 7.011], [-2.062, -11.776, 7.011], [-3.992, -13.295, 7.011], [-5.921, -14.814, 7.011], [-6.009, -0.38, 7.011], [-2.851, -9.496, 7.011], [-4.781, -11.016, 7.011], [-6.711, -12.535, 7.011], [-8.641, -14.055, 7.011], [-1.711, -5.698, 7.011], [-3.641, -7.217, 7.011], [-5.57, -8.737, 7.011], [-7.5, -10.256, 7.011], [-0.57, -1.899, 7.011], [-2.5, -3.419, 7.011], [-4.43, -4.938, 7.011], [-6.36, -6.458, 7.011], [-8.29, -7.977, 7.011], [-5.22, -2.659, 7.011], [-7.15, -4.178, 7.011]]}}], "notes_on_the_results": {"notes": ["a bond in the sheet has changed by over 10%, so the barriers only say where the free sheet's edges would lie"]}, "run_times": ["starting structure from the learned potential PET-MAD, 2 runs (135 to 156 atoms): 94 to 113 s each on 16 vCPUs (AMD EPYC, Intel Xeon).", "r²SCAN+rVV10 relaxation in our DFT code, 2 runs (135 to 156 atoms): 625 to 891 s each on 60 vCPUs (AMD EPYC).", "r²SCAN+rVV10 single point in our DFT code, 2 runs (135 to 156 atoms): 289 to 307 s each on 60 vCPUs (AMD EPYC).", "r²SCAN+rVV10 single points on the whole and its two parts in our DFT code, 2 runs (135 to 156 atoms): 351 to 435 s each on 60 vCPUs (AMD EPYC)."]}